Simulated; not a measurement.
{"formula": "MgBeO2", "space_group": "Pna2_1", "property": "point defect", "of": {"defect": "F on O's site", "site": ["O", "4a", 0.1083, 0.1504, 0.4261]}, "method": {"name": "HSE06 supercell at one k-point, with the atoms held where r²SCAN left them after a search in PBEsol, and corrected for its size", "program": "VASP 6.6.1, with our DFT code for the band gap and the permittivities, and pydefect 0.10.1 for the correction"}, "notes": ["Only the nearest neighbours are listed, so longer bonds may be left out.", "The remaining notes are on the crystal's structure and ground state.", "The gap in r²SCAN is typically 20 to 30% too narrow, by our tests."], "caution": "Some of these results are doubtful; see the notes after them.", "structure": {"cell": {"a": 5.135, "b": 6.017, "c": 4.679}, "sites": [["Mg", "4a", 0.099, 0.1213, 0], ["Be", "4a", 0.0703, 0.6247, 0.0152], ["O", "4a", 0.0468, 0.5982, 0.3634], ["O", "4a", 0.1083, 0.1504, 0.4261]], "relaxed_in": "r²SCAN", "starting_structure": "a calculated one from the Alexandria database"}, "values": {"host_band_gap_eV": 6.55, "stable_charges": null, "transition_levels": [{"charges": "+1/-1", "above_valence_band_eV": null, "below_conduction_band_eV": null}]}, "ground_state": {"method": "r²SCAN", "program": "our DFT code", "energy_above_hull_meV_per_atom": 103, "magnetic_order": "none"}, "notes_on_the_results": {"notes": ["Charges from +1 to −1 were calculated, in a supercell of 128 atoms whose images lie 11.1 Å apart. There, at one mean-value k-point, away from Γ, VASP relaxed 13 defect structures with PBEsol, and then, with r²SCAN, the best at each charge that the defect held. A relaxation stops, often at its first step in the second functional, once it is predicted to gain under 4 meV more in the first or 8 meV in the second, and that gain is counted. One that runs out of steps may have up to 50 meV left. The size correction (after Kumagai and Oba) uses a static permittivity of 6.5 to 7.8 by axis. Of two sites it is on the one that is lowest at a charge of +1, by 0.06 eV in PBEsol. Its other charges were started only there, and on another site its levels may differ.", "VASP then ran HSE06 on three of the defect's structures and on the perfect cell, with the atoms held. Those are the states that were stable in r²SCAN or might become so, and the hybrid hasn't tested any other charge. The valence-band top is the perfect cell's highest level, moved by r²SCAN's step from its k-point to the true top, and the gap of 6.6 eV is HSE06's by our DFT code.", "As the Fermi level rises through the gap, the defect's charge seems to go from +1 to −1. (+1/−1) isn't settled: at a charge of 0, the search for a trapped electron found only one that has at most a quarter of its orbital on any one atom, and whose depth this method can't give. Such a carrier can still be a small polaron that one atom shares with its neighbours. By r²SCAN or r²SCAN+rVV10, with the self-interaction taken out, most that we examined had over two thirds of their orbital on seven atoms. Whatever that state's energy, the charges +1 and −1 cross 6.38 eV above the valence-band top and 0.17 eV below the conduction-band bottom, so the donor level is at least that deep. The charge of −1 may not be stable at all, since the state at a charge of 0 may lie lower.", "Counting from the valence-band top, the study from r²SCAN's energies, in the same gap, has (+1/0) not settled; (0/−1) not settled. Not all of that study's levels are settled.", "At a charge of +1, it has 2 Be at 1.94 to 2.13 Å and 2 Mg at 1.98 to 2.07 Å, where O had 2 Be at 1.70 Å and 2 Mg at 1.99 Å. At a charge of −1, it has 1 Be at 1.68 Å and 3 Mg at 1.92 to 2.23 Å, where O had 2 Be at 1.70 Å and 2 Mg at 1.99 Å (of which 1 Mg is now 3.25 Å away and 1 Be is now 2.38 Å away), and lies 1.4 Å off the site.", "In HSE06 some of the charge is in a band at a charge of 0, so that state is left out.", "These further numbers aren't settled. A state at a charge of 0 isn't counted, since some of the charge is in a band. If it is counted, then by HSE06's own states, at +1, 0 and −1, (+1/0) lies 0.08 eV inside the conduction band. The energy of an electron in a wide orbital depends on the cell. At its one k-point, the perfect crystal's lowest empty level lies 0.54 eV above the conduction-band bottom, and the electron gains up to 0.11 eV by exchange with itself.", "HSE06 often makes so wide a gap too narrow, by a few tenths of an eV or, in the widest, by over 2 eV, so levels may lie further from one edge or both than is given, and one just inside the true gap may be missed."], "on_the_method": {"known_error": "Twenty donors' levels were 0.13 eV from measured ones on average, but the eight deeper than 0.1 eV were 0.3 off and the worst 1.2."}}, "run_times": {"this_property": ["Our DFT code, r²SCAN single point (16 atoms, 72 k-points): 13 s on 4 vCPUs (Intel Xeon).", "Our DFT code, HSE06 single point with band energies (16 atoms, 36 k-points, bands at 1 k-point): 20 s on 16 vCPUs (Intel Xeon).", "Our DFT code, r²SCAN single point with band energies (16 atoms, 180 k-points, bands at 4 k-points): 17 s on 4 vCPUs (Intel Xeon).", "Our DFT code, r²SCAN DFPT Γ-point phonons, permittivity and Born charges with their ground state (16 atoms, 72 k-points, further k-points of its own for the field's response): 23 s on 16 vCPUs (AMD EPYC).", "pydefect, finite-size charge corrections, 17 runs: 2 to 4 s each on 4 vCPUs, summing to 43 s.", "Its runs, timed or not, include those on the perfect crystal, and the semilocal search for the defect's structures."]}}